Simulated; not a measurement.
{"formula": "NiPt3", "space_group": "I4/mmm", "property": "relaxed structure and formation energy", "method": {"name": "r²SCAN", "program": "dft", "known_error": "On magnetic metals in our tests, it missed measured formation enthalpies by 0.08 eV per atom and volumes by 2% on average. Its competing phases and elements may have used one too. Put on one zero, their energies agreed within 0.13 meV per atom in nine of ten, but about one magnetic run in fifty ended in another state."}, "notes": ["A learned potential took the relaxation's first steps, and DFT finished it. No distortion of lower symmetry was looked for, except any that an order of spins or orbitals brings, so the crystal may be unstable against one.", "The values with spin–orbit coupling rest on a further run, with no atom moved and the spins started along c. All the others leave it out.", "The hull is built from a list of measured and predicted phases of these elements, in the same method. Most of those were relaxed by a learned potential and then loosely by DFT, which in a few left the potential's cell as it was.", "In our tests the cohesive energies of 22 transition metals missed by 0.4 eV per atom on average, and a compound carries its elements' errors in proportion.", "The states at the Fermi level are averaged over about 0.1 eV.", "A label such as Pt1 counts that element's sites, in the structure's order.", "The formation energy is relative to ferromagnetic fcc Ni and fcc Pt.", "r²SCAN can give a metal moments that are too large, or that the real one lacks, and can choose the wrong order."], "structure": {"cell": {"a": 3.852, "c": 7.719}, "sites": [["Ni", "2a", 0, 0, 0], ["Pt", "2b", 0, 0, 0.5], ["Pt", "4d", 0, 0.5, 0.25]], "relaxed_in": "r²SCAN", "before_relaxation": {"source": "a calculated one from the Alexandria database", "space_group": "I4/mmm", "cell": {"a": 3.883, "c": 7.78}, "sites": [["Ni", "2a", 0, 0, 0], ["Pt", "2b", 0, 0, 0.5], ["Pt", "4d", 0, 0.5, 0.25]]}}, "values": {"formation_energy_eV_per_atom": -0.061, "energy_above_hull_meV_per_atom": 40, "cohesive_energy_eV_per_atom": 5.49, "band_gap_eV": 0.0, "states_at_fermi_level_per_eV_per_atom": 1.24, "unenhanced_sommerfeld_coefficient_mJ_per_K2_per_mol_of_atoms": 2.92, "density_g_per_cm3": 18.67, "volume_Å3_per_atom": 14.32, "magnetic_order": "ferromagnetic", "kind_of_order_is_decided_in_this_method": true, "net_moment_μB_per_formula_unit": 2.08, "formation_energy_with_spin_orbit_eV_per_atom": -0.056, "band_gap_with_spin_orbit_eV": 0.0, "states_at_fermi_level_with_spin_orbit_per_eV_per_atom": 1.35, "dimensions_of_bonding": 3, "is_polar": false, "nearest_neighbours_Å": {"Ni–Pt": 2.72, "Pt–Pt": 2.72}, "neighbours": {"Ni": "12 Pt (4 at 2.72 and 8 at 2.73 Å) [cuboctahedron]", "Pt1": "4 Ni at 2.72 Å and 8 Pt at 2.73 Å [cuboctahedron]", "Pt2": "8 Pt (4 at 2.72 and 4 at 2.73 Å) and 4 Ni at 2.73 Å [cuboctahedron]"}, "shortest_distances_of_other_pairs_Å": {"Ni–Ni": 3.85}, "lowest_mixture_of_other_formulas": [{"formula": "Ni2Pt7", "space_group": "P-31m", "share_of_atoms": 0.75, "formation_energy_eV_per_atom": -0.093, "structure_is_from": "Alexandria"}, {"formula": "NiPt2", "space_group": "I4/mmm", "share_of_atoms": 0.25, "formation_energy_eV_per_atom": -0.125, "structure_is_from": "Alexandria"}], "energy_above_that_mixture_meV_per_atom": 40}, "notes_on_the_results": {"notes": ["Another structure of this formula, one built by analogy with a form of CoPt₃, in space group R-3m, lies 36 meV per atom below the crystal. That structure has a formation energy of −0.098 eV per atom and 14.4 Å³ per atom, and is listed with 4 atoms in its primitive cell. On its own mesh of k-points, that structure's gap is zero in r²SCAN.", "The relaxed crystal is itself among the listed phases, one built by analogy with a form of PdPt₃."]}, "run_times": {"relaxation_and_ground_state": ["The learned potential PET-OMat, first guess at the structure, which DFT may not use (4 atoms): 8 s on 4 vCPUs (AMD EPYC).", "r²SCAN single point, 10 runs: from 4 s (4 atoms, 147 k-points, spin-polarised) to 27 s (8 atoms, 432 k-points, spin-polarised, light settings) on 4 vCPUs (AMD EPYC), summing to 2.4 min.", "r²SCAN single point, 4 runs (spin-polarised): from 10 s (8 atoms, 432 k-points, light settings) to 24 s (8 atoms, 1,728 k-points) on 16 vCPUs (AMD EPYC), summing to 61 s.", "r²SCAN relaxation (4 atoms, 800 k-points, spin-polarised, 4 steps): 12 s on 4 vCPUs (AMD EPYC).", "r²SCAN relaxation, 2 runs (spin-polarised): 13 s (4 atoms, 3,456 k-points, 4 steps) and 13 s (8 atoms, 384 k-points, 5 steps) on 16 vCPUs (AMD EPYC).", "r²SCAN single point, 5 runs (4 atoms, 800 k-points, spin-polarised, light settings): 16 to 31 s each on 4 vCPUs (AMD EPYC), summing to 1.7 min.", "r²SCAN single point with band energies (4 atoms, 3,456 k-points, bands at 301 k-points, spin-polarised): 11 s on 16 vCPUs (AMD EPYC).", "r²SCAN single point with density of states (4 atoms, 15×15×15 k-mesh, spin-polarised): 9 s on 16 vCPUs (AMD EPYC).", "r²SCAN+SOC single point with density of states (4 atoms, 15×15×15 k-mesh): 1.7 min on 16 vCPUs (AMD EPYC).", "Together these used 73 vCPU-minutes."]}}